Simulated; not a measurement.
{"formula": "C10H18OS4", "space_group": "P2_1", "property": "band gap", "method": {"name": "HSE06, without phonons or spin–orbit coupling, but for the values that name the coupling", "program": "dft", "known_error": "In our tests on crystals of molecules or rare-gas atoms, HSE06's gap was 2 to 4.6 eV narrower than our G₀W₀'s and 3.8 narrower than one measured band gap, though 0.3 above one edge of absorption."}, "notes": ["HSE06's band edges were sought on its k-mesh, at points where the ground state's bands lie at or near their edges, and where its own levels pointed to a narrower gap. So a place that symmetry doesn't fix is usually taken from those bands, and is only rough.", "Coordinates of k are in the reciprocal axes of the conventional cell."], "values": {"band_gap_eV": 4.29, "gap_type": "indirect", "valence_top_at": "Γ", "conduction_bottom_at": "near k = (0.44, 0, −0.14)", "least_direct_gap_eV": 4.44, "least_direct_gap_at": "near k = (0.32, 0, −0.06)", "band_gap_with_spin_orbit_eV": 4.29}, "structure": {"cell": {"a": 4.779, "b": 14.931, "c": 9.213, "beta": 99.87}, "sites": [["C", "2a", 0.0094, 0, 0.0288], ["C", "2a", 0.0563, 0.6675, 0.2101], ["C", "2a", 0.1363, 0.6779, 0.058], ["C", "2a", 0.2118, 0.6113, 0.5498], ["C", "2a", 0.2194, 0.7342, 0.3175], ["C", "2a", 0.2964, 0.4754, 0.967], ["C", "2a", 0.3041, 0.3471, 0.1894], ["C", "2a", 0.3653, 0.4088, 0.4485], ["C", "2a", 0.477, 0.4069, 0.3044], ["C", "2a", 0.4887, 0.083, 0.4619], ["H", "2a", 0.0678, 0.9886, 0.9208], ["H", "2a", 0.0536, 0.5692, 0.4823], ["H", "2a", 0.0983, 0.5989, 0.2498], ["H", "2a", 0.0775, 0.3553, 0.1931], ["H", "2a", 0.1528, 0.9598, 0.1078], ["H", "2a", 0.1087, 0.7475, 0.0221], ["H", "2a", 0.1718, 0.179, 0.7972], ["H", "2a", 0.1766, 0.6058, 0.6637], ["H", "2a", 0.1476, 0.4349, 0.4289], ["H", "2a", 0.1611, 0.8026, 0.2815], ["H", "2a", 0.3585, 0.6605, 0.0577], ["H", "2a", 0.3577, 0.2778, 0.2231], ["H", "2a", 0.344, 0.4855, 0.8562], ["H", "2a", 0.3449, 0.3396, 0.4848], ["H", "2a", 0.3343, 0.1232, 0.3886], ["H", "2a", 0.449, 0.7277, 0.3223], ["H", "2a", 0.4449, 0.5158, 0.0431], ["H", "2a", 0.4429, 0.0903, 0.5734], ["O", "2a", 0.3176, 0.9492, 0.7172], ["S", "2a", 0.0895, 0.1153, 0.0847], ["S", "2a", 0.139, 0.7281, 0.5032], ["S", "2a", 0.3774, 0.358, 0.0047], ["S", "2a", 0.415, 0.9677, 0.4042]], "relaxed_in": "r²SCAN+rVV10", "starting_structure": "a measured one from the Crystallography Open Database"}, "ground_state": {"method": "r²SCAN+rVV10", "program": "dft", "energy_above_hull_meV_per_atom": 105, "band_gap_eV": 3.2, "magnetic_order": "none"}, "notes_on_the_results": {"notes": ["Spin–orbit coupling doesn't change the gap in r²SCAN on this structure, and so is taken not to change HSE06's."]}, "run_times": {"this_property": ["HSE06 single point with band energies (66 atoms, 8 k-points, bands at 6 k-points): 24 s on 32 vCPUs (AMD EPYC).", "r²SCAN single point, 2 runs (66 atoms): 17 s (16 k-points) and 27 s (64 k-points) on 16 vCPUs (AMD EPYC).", "r²SCAN single point with band energies, 2 runs (66 atoms, 16 k-points): 34 s (bands at 35 k-points) and 36 s (bands at 80 k-points) on 16 vCPUs (AMD EPYC).", "r²SCAN+SOC single point with band energies (66 atoms, 16 k-points, with a search for the band edges over many further k-points): 2.5 min on 16 vCPUs (AMD EPYC).", "Together these used 83 vCPU-minutes.", "Of these, the runs added for a study of the band edges with spin–orbit coupling (methods run: r²SCAN, r²SCAN+SOC) used 70 vCPU-minutes.", "A calculation may also rest on runs that weren't added for it."]}}